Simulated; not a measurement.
{"material": "amorphous Ga₇₅Fe₁₈.₈Co₆.₂", "nominal_atomic_percent": {"Co": 6.2, "Fe": 18.8, "Ga": 75.0}, "how_its_cells_were_made": "The learned potential PET-OMat-S 1.0 cooled 6 melts of about 101 atoms (starting temperature 1000 to 1200 K) at 8.2 to 27 K/ps, with its pressure corrected to DFT's, to 45% of their starting temperature, and then to 300 K in a few ps. VASP, in r²SCAN at one k-point, with collinear spin from a ferromagnetic start, then relaxed each glass's atoms and volume at 0 K. So fast a quench leaves more disorder than a real glass has, and the composition may really crystallise or unmix.", "cell": "Number 5 of 5. One cell's values scatter about the glass's.", "atoms_in_the_cell": {"Co": 6, "Fe": 19, "Ga": 74}, "structure": {"method": "A learned potential's quench, relaxed in r²SCAN by VASP.", "cubic_cell_side_angstrom": 11.556, "positions_angstrom": {"Co": [[3.17, 0.18, 7.13], [10.93, 0.75, 4.72], [8.46, 6.83, 11.12], [7.23, 10.37, 9.47], [9.3, 6.32, 5.02], [3.26, 0.39, 2.5]], "Fe": [[11.45, 0.16, 7.84], [11.05, 10.84, 1.0], [10.55, 1.92, 0.81], [1.36, 1.2, 0.37], [4.69, 4.43, 9.92], [7.29, 2.37, 6.43], [11.09, 4.46, 1.71], [1.38, 4.42, 6.98], [6.41, 6.91, 3.85], [2.27, 8.74, 5.67], [9.33, 9.06, 1.61], [10.67, 7.25, 9.3], [4.49, 1.68, 9.44], [6.57, 9.48, 4.9], [0.98, 6.92, 7.6], [2.61, 7.87, 0.85], [9.64, 0.58, 2.56], [6.39, 8.85, 2.53], [0.27, 8.5, 1.61]], "Ga": [[0.13, 5.03, 9.07], [5.72, 3.07, 4.7], [7.65, 1.66, 1.46], [8.61, 3.37, 8.15], [11.25, 0.39, 10.31], [7.1, 9.54, 7.29], [2.15, 6.16, 5.4], [9.02, 5.47, 9.35], [2.86, 5.51, 8.7], [2.07, 9.84, 8.08], [2.86, 3.05, 10.79], [3.18, 3.76, 5.32], [8.78, 11.16, 11.55], [10.66, 9.01, 10.97], [0.19, 2.61, 8.12], [5.08, 5.61, 5.48], [3.74, 0.45, 0.07], [8.79, 4.53, 0.65], [6.53, 5.82, 10.49], [9.7, 7.02, 7.18], [11.32, 8.11, 5.31], [3.82, 6.35, 11.08], [0.72, 2.52, 5.54], [5.04, 1.49, 6.76], [2.75, 2.69, 1.98], [9.63, 1.46, 6.65], [6.18, 0.27, 11.07], [10.77, 10.05, 3.45], [10.58, 6.5, 0.3], [11.18, 9.23, 8.02], [3.09, 3.0, 7.97], [5.86, 3.73, 7.9], [4.41, 8.06, 4.61], [3.23, 1.13, 4.78], [10.86, 2.71, 3.29], [1.29, 7.45, 10.34], [10.69, 6.77, 3.05], [5.25, 1.84, 2.4], [3.23, 9.22, 10.37], [0.35, 3.53, 11.13], [4.68, 9.69, 1.0], [3.54, 7.61, 7.33], [4.58, 7.08, 2.11], [1.91, 10.31, 1.01], [2.44, 10.09, 3.68], [8.52, 2.05, 4.25], [5.12, 10.81, 3.4], [9.09, 4.65, 3.26], [9.87, 10.41, 5.93], [8.54, 8.42, 9.32], [7.84, 10.72, 3.05], [1.4, 5.85, 1.08], [2.03, 0.81, 9.22], [9.01, 2.41, 10.52], [1.9, 7.55, 3.28], [5.6, 8.48, 9.58], [7.03, 1.05, 8.52], [8.58, 8.29, 3.91], [7.67, 6.92, 1.7], [6.3, 4.68, 2.72], [4.54, 10.14, 6.16], [7.25, 0.14, 5.57], [0.83, 0.66, 2.78], [9.27, 11.21, 8.76], [6.4, 2.89, 10.63], [11.08, 5.14, 5.78], [4.75, 4.15, 0.84], [8.07, 4.48, 5.67], [1.18, 11.11, 5.8], [4.79, 10.86, 8.76], [5.56, 6.33, 8.05], [7.3, 7.23, 6.16], [7.19, 8.97, 0.07], [1.5, 4.52, 3.31]]}}, "density": {"method": "The volume that VASP's r²SCAN gave after the learned potential's quench.", "known_error": "Against 31 measured amorphous metals it was 3% high on average, and its root-mean-square error in a change was 9%.", "g_per_cm3": 7.07}}